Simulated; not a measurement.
{"reaction": "[Cu(H₂O)₄]⁺ + C₂H₂N₃⁻ ⇌ [Cu(C₂H₂N₃)(H₂O)₂] + 2 H₂O", "what": "Binding of C₂H₂N₃⁻, to give Cu(I) with 1 × 1,2,3-triazole, at a net charge of 0", "ligand": {"name": "1,2,3-triazole", "as_a_neutral_molecule": "C₂H₃N₃", "SMILES_without_its_movable_protons,_and_with_its_donors_numbered": "c1c[n-:1][n:2][n:3]1"}, "about": "An equilibrium in water at 25 °C and infinite dilution, of the sort that decides what wet etches, cleans and polishes dissolve and keep in solution. A complex here has one central atom, and is given in its lowest form found, with whatever number of bound waters that has. Ions and ligands are crossed to fill series, so many of these species would really precipitate, polymerise or react further, or form too slowly to be seen, and none of that is considered.", "series": ["Binding of C₂H₂N₃⁻, to give M(I) with 1 × 1,2,3-triazole, at a net charge of 0", "Binding of L, with a charge of −1, to give Cu(I) with 1 × L, at a net charge of 0", "Binding of C₂H₂N₃⁻, to give Cu(I) with n × 1,2,3-triazole, at a net charge of +1 − n"], "method": {"solvent": "There are two models of the water, both inside a continuum. The fuller one gives each solute 12 explicit outer waters, beyond any that are bound to its centre. The other has no outer waters. The continuum has no hydrogen bonds, and hydrates small or highly charged ions too weakly, so without outer waters a reaction that neutralises charge is often too favourable by many powers of ten.", "structures": "The learned potential OrbMol-v2, with a cheap continuum and corrections from DFT, searched the number of bound waters, the donors, the protons' places, the shape and the conformation. The lowest forms were then relaxed in B3LYP-D4 by PySCF, in C-PCM water with SMD's radii, with def2-SVP on H to F, def2-TZVP on heavier atoms (less the main groups' f functions), and diffuse functions on N, chalcogens and halogens. They were ranked by their free energy in ωB97M-V, the main method, less 8 kJ/mol for each bound water, which is our estimate of its gain from outer waters. The lowest was given outer waters, as were any close second and any likely form with one or two more bound waters, which may last only among outer ones. The lowest of those was then taken, by that method and the potential's vibrations, or by DFT's own where those were in doubt. It's used in every method. The model with no outer waters uses the form from which that cluster was begun, which needn't be its own lowest. Except under its clusters, a species is described below as it is with no outer waters.", "outer_waters": "The learned potential searched about 250 arrangements of the outer waters on that form, and B3LYP-D4 relaxed the whole of the likeliest cluster in which the solute keeps its protons and ligands. Its vibrations are from one-sided differences of DFT's forces, less the potential's estimate of their anharmonic error. A solute X has the chemical potential of X(H₂O)₁₂, less that of (H₂O)₁₂ at a twelfth of the liquid's concentration. One minimum so stands for the liquid's many arrangements. Bound waters may come off as it relaxes, which leaves more than 12 outer ones, and those further ones are subtracted at water's own chemical potential. The solute's conformation isn't searched again among the waters, so it may keep an inner hydrogen bond that they would really open. A free ligand, or an ion with only water's ligands, usually has the mean of two or three independent searches. Any CCSD(T) value with outer waters is ωB97M-V's, plus what CCSD(T) changes in the reaction without them, in which each proton is for this counted as H₃O⁺ less H₂O. There is none if a species has another form among the waters.", "free_energies": "All methods share the terms for nuclear motion: a rigid rotor with B3LYP-D4's unscaled harmonic vibrations, from differences of its forces, with Grimme's free-rotor entropy for modes under about 100 cm⁻¹. Small imaginary wavenumbers, which waters' nearly free turns often give, count as real. The terms include the spin's multiplicity and the symmetry number, which for a complex and its clusters is that of its donors on the nearest ideal polyhedron, halved if it's chiral and its ligand isn't. A linear complex has the whole molecule's, if that is larger. Other forms, conformers and orbital degeneracy aren't counted. Solutes are at 1 mol/L, and water is the pure liquid.", "energies": "Final energies are single points by PySCF, in the def2-TZVPD basis with density fitting, in SMD's continuum of water at 25 °C, with SMD18's radii for Br and I and at least 2 Å for each metal. Elements past Kr have def2's scalar-relativistic core potentials, and there is no other relativity, no spin–orbit coupling and no counterpoise correction. The second continuum is C-PCM, with 1.2 times the van der Waals radii (1.32 Å for H, and at least 2.4 Å for metals) and no surface tensions. The values in a vacuum are on the same structures. There most ions with two or more negative charges don't bind their last electrons, which only the basis holds in. CCSD(T) is a composite estimate of its basis limit in a vacuum, with ωB97M-V's solvation energy added: Hartree–Fock in quadruple zeta, MP2's correlation extrapolated from triple and quadruple zeta (both by PySCF), and Psi4's DLPNO-CCSD(T) less its local MP2 in triple zeta, with its normal cut-offs, but for a tight one on pairs and looser ones on triples. The bases are jun-cc-pV(n+d)Z for H, B to F and Al to Cl, cc-pwCVnZ for the d block, and aug-cc-pwCVnZ less its highest diffuse shell for the heavier p block, with core potentials from Cu on. The d block's outer cores and the heavier p block's d shells are correlated, and other cores are frozen. On 14 small reactions of ours, the local approximation was 0.014 eV (0.6% of their mean size) from canonical CCSD(T) on average, and at most 0.04 eV (3%), and bound every complex a little too weakly. ωB97M-V was repeated in def2-QZVPPD, as a check of the basis. Psi4 repeated ωB97M-V as a second code, with PCMSolver's IEF-PCM on the same spheres, in the median of five tilings. It began from PySCF's orbitals in a small basis, and took from PySCF SMD's surface tensions and any core potentials' integrals.", "water": "With outer waters, a water molecule's chemical potential is the step from (H₂O)₁₂ to (H₂O)₁₃, by the means of about 16 searches of each. Without them, it's that of one molecule in the continuum, at 55.34 mol/L.", "properties": "Charges, spins and Wiberg's bond orders are of ωB97M-V's orbitals in SMD, in intrinsic atomic orbitals that are built on the free atoms' Hartree–Fock orbitals. The frontier levels are that calculation's too, where the lowest empty one is often a diffuse state, and the dipole is about the centre of mass.", "tests": "Of 464 species that were searched again with twice the starts, 13 came out over 14 kJ/mol lower with outer waters, which is 2.5 powers of ten in a constant, and 13 as much higher. The largest fall was 25 kJ/mol. Of 925 searches of outer waters on ions that had several, 1 ended over 25 kJ/mol above their middle one, or the lower of two. Such a stray is left out, but wouldn't be noticed in a complex with a ligand, which nearly always has only one. In 189 reactions with no outer waters, ωB97M-V/def2-QZVPPD was 2.9 kJ/mol from the main method on average (4.2% of their free energies' mean size). In 189 reactions with no outer waters, ωB97M-V by Psi4 was 0.9 kJ/mol from the main method on average (1.3% of their free energies' mean size).", "runs": "The runs below include those on rival forms, whose warnings needn't apply to the forms that are used."}, "results": [{"model": "with 12 outer waters", "equation": "[Cu(H₂O)₄]⁺ + C₂H₂N₃⁻ ⇌ [Cu(C₂H₂N₃)(H₂O)₂] + 2 H₂O", "known_error": "Against 553 binding constants that were measured, or follow from measured constants, ωB97M-V's values with 12 outer waters were 2.5 powers of ten off on average (50% of their mean size), with a mean error of +1.8. The other methods' average misses were: PBE0-D3(BJ) 3.3, r²SCAN-D4 2.9, CCSD(T) 2.5 (on 131). Between like-charged cases that differ only in the ion or the ligand, the 2741 changes were off by 67% of their measured mean size, and 92% of the 1754 of a power of ten or more had the right sign. Within one oxidation state, the 2708 changes were off by 67% of their measured mean size, and 92% of the 1736 of a power of ten or more had the right sign. The check of ωB97M-V, whose marks were 2 powers of ten, 50% and 85%, was missed. For the 270 with a ligand that we class, like this one, as binding by one donor, the mean error was +0.3, with a standard deviation of 1.9. For the 47 with this case's charges, the mean error was +0.0, with a standard deviation of 2.1. For the 5 with this ion, the mean error was −1.1, with a standard deviation of 1.3. Too few have this ligand to give an error for those.", "scatter": "Independent searches of one solute's outer waters scatter by about 6 kJ/mol, which here is a standard deviation of about 1.4 in the value.", "log₁₀ K of binding": {"ωB97M-V": 9.0, "PBE0-D3(BJ)": 9.9, "r²SCAN-D4": 10.8}, "agreement": "The 3 methods agree in sign, and span 1.8, or 20% of ωB97M-V's value. They share the structures and the model of the water, whose errors aren't in that spread."}, {"model": "with no outer waters", "equation": "[Cu(H₂O)₄]⁺ + C₂H₂N₃⁻ ⇌ [Cu(C₂H₂N₃)(H₂O)] + 3 H₂O", "known_error": "Against 553 binding constants that were measured, or follow from measured constants, ωB97M-V's values with no outer waters were 9.3 powers of ten off on average (185% of their mean size), with a mean error of +9.3. The other methods' average misses were: PBE0-D3(BJ) 10.0, r²SCAN-D4 10.1, LC-ωPBE-D3(BJ) 10.4, CCSD(T) 9.1 (on 188). Between like-charged cases that differ only in the ion or the ligand, the 2741 changes were off by 121% of their measured mean size, and 93% of the 1754 of a power of ten or more had the right sign. Within one oxidation state, the 2708 changes were off by 120% of their measured mean size, and 93% of the 1736 of a power of ten or more had the right sign. The check of ωB97M-V, whose marks were 2 powers of ten, 50% and 85%, was missed. For the 270 with a ligand that we class, like this one, as binding by one donor, the mean error was +6.9, with a standard deviation of 5.1. For the 47 with this case's charges, the mean error was +7.4, with a standard deviation of 4.2. For the 5 with this ion, the mean error was +1.9, with a standard deviation of 2.8. Too few have this ligand to give an error for those.", "log₁₀ K of binding": {"ωB97M-V": 12.4, "PBE0-D3(BJ)": 14.0, "r²SCAN-D4": 14.4, "LC-ωPBE-D3(BJ)": 14.8, "CCSD(T)": 16.5}, "agreement": "The 5 methods agree in sign, and span 4.1, or 33% of ωB97M-V's value. They share the structures and the model of the water, whose errors aren't in that spread.", "in_another_continuum": {"ωB97M-V in C-PCM": 11.0}, "repeats": {"ωB97M-V": 12.42, "ωB97M-V/def2-QZVPPD": 12.62, "ωB97M-V by Psi4": 12.38}}], "free_energy's_parts_kJ_per_mol": {"ωB97M-V energy in a vacuum": -402.1, "ωB97M-V SMD solvation": 355.6, "B3LYP-D4 nuclear motion, with spin and symmetry": -24.3, "total with no outer waters": -70.9, "ωB97M-V change to the model with outer waters": 19.7, "total with 12 outer waters": -51.2}, "species": [{"species": "[Cu(H₂O)₄]⁺", "spin": "singlet", "coordination_number": 4, "shape": "tetrahedral", "bonds_to_the_centre": [{"donor": "H₂O", "B3LYP-D4_lengths_Å": [2.13, 2.135, 2.158, 2.171], "ωB97M-V_bond_orders": [0.12, 0.11, 0.1, 0.1]}], "ωB97M-V_charges_e": {"Cu": 0.76, "H₂O, on average": 0.06}, "most_positive_proton": {"on": "O", "ωB97M-V_charge_e": 0.43, "B3LYP-D4_bond_length_Å": 0.97}, "ωB97M-V_levels_eV": {"highest filled": -8.526, "lowest empty": 0.333}, "ωB97M-V_dipole_D": 4.19, "ωB97M-V_SMD_solvation_energy_kJ_per_mol": -285.2, "CCSD_T1_diagnostic": 0.0129, "B3LYP-D4_zero_point_energy_kJ_per_mol": 247.7, "B3LYP-D4_symmetric_stretch_of_the_bonds_to_the_centre_cm⁻¹": 277, "symmetry_number": 12, "searched": {"relaxations by the learned potential": 264, "constitutions ranked by DFT": 9, "forms that DFT began to relax": 6}, "other_forms": [{"form": "[Cu(H₂O)₃]⁺", "spin": "singlet", "shape": "T-shaped", "donors": {"H₂O": 3}, "free_energy_above_it_with_no_outer_waters_kJ_per_mol": {"ωB97M-V": -3.2, "PBE0-D3(BJ)": -3.8, "r²SCAN-D4": -4.4, "LC-ωPBE-D3(BJ)": -6.5}}, {"form": "[Cu(H₂O)₂]⁺", "spin": "singlet", "shape": "linear", "donors": {"H₂O": 2}, "free_energy_above_it_with_no_outer_waters_kJ_per_mol": {"ωB97M-V": -0.9, "PBE0-D3(BJ)": -2.3, "r²SCAN-D4": 0.8, "LC-ωPBE-D3(BJ)": -6.2}}], "forms_compared_with_outer_waters": {"about": "Each is from its own search, and as DFT left it. Their free energies are by ωB97M-V and the learned potential's vibrations, and are unsure by about 10 kJ/mol. ", "forms": [{"form": "[Cu(H₂O)₄]⁺", "spin": "singlet", "shape": "tetrahedral", "donors": {"H₂O": 4}, "free_energy_kJ_per_mol": 0}, {"form": "[Cu(H₂O)₃]⁺", "spin": "singlet", "shape": "trigonal planar", "donors": {"H₂O": 3}, "free_energy_kJ_per_mol": 6}]}, "its_clusters_with_outer_waters": [{"hydrogen_bonds_given_to_the_outer_waters": 8, "hydrogen_bonds_taken_from_them": 4, "ωB97M-V_charge_on_them_e": 0.31, "B3LYP-D4_bonds_to_the_centre_Å": {"H₂O": [2.062, 2.175, 2.176, 2.201]}, "ωB97M-V_chemical_potential_less_that_with_no_outer_waters_kJ_per_mol": -1.8}, {"hydrogen_bonds_given_to_the_outer_waters": 8, "hydrogen_bonds_taken_from_them": 4, "ωB97M-V_charge_on_them_e": 0.32, "B3LYP-D4_bonds_to_the_centre_Å": {"H₂O": [2.064, 2.183, 2.183, 2.208]}, "ωB97M-V_chemical_potential_less_that_with_no_outer_waters_kJ_per_mol": -3.8}]}, {"species": "C₂H₂N₃⁻", "spin": "singlet", "ωB97M-V_most_negative_donor's_charge_e": -0.39, "ωB97M-V_levels_eV": {"highest filled": -8.649, "lowest empty": 1.586}, "ωB97M-V_dipole_D": 5.22, "ωB97M-V_SMD_solvation_energy_kJ_per_mol": -267.9, "CCSD_T1_diagnostic": 0.0126, "B3LYP-D4_zero_point_energy_kJ_per_mol": 119.5, "symmetry_number": 2, "searched": {"relaxations by the learned potential": 132, "constitutions ranked by DFT": 1, "forms that DFT began to relax": 2}, "its_clusters_with_outer_waters": [{"hydrogen_bonds_given_to_the_outer_waters": 0, "hydrogen_bonds_taken_from_them": 5, "ωB97M-V_charge_on_them_e": -0.35, "ωB97M-V_chemical_potential_less_that_with_no_outer_waters_kJ_per_mol": -11.2}, {"hydrogen_bonds_given_to_the_outer_waters": 0, "hydrogen_bonds_taken_from_them": 5, "ωB97M-V_charge_on_them_e": -0.39, "ωB97M-V_chemical_potential_less_that_with_no_outer_waters_kJ_per_mol": -6.7}, {"hydrogen_bonds_given_to_the_outer_waters": 0, "hydrogen_bonds_taken_from_them": 4, "ωB97M-V_charge_on_them_e": -0.36, "ωB97M-V_chemical_potential_less_that_with_no_outer_waters_kJ_per_mol": -7.9}]}, {"species": "[Cu(C₂H₂N₃)(H₂O)]", "spin": "singlet", "coordination_number": 2, "shape": "linear", "opposite_each_other": ["H₂O and ring N (like atom 2) of C₂H₂N₃"], "bonds_to_the_centre": [{"donor": "ring N (like atom 2) of C₂H₂N₃", "B3LYP-D4_lengths_Å": [1.868], "ωB97M-V_bond_orders": [0.33]}, {"donor": "H₂O", "B3LYP-D4_lengths_Å": [1.921], "ωB97M-V_bond_orders": [0.19]}], "ωB97M-V_charges_e": {"Cu": 0.71, "C₂H₂N₃": -0.81, "H₂O": 0.11}, "most_positive_proton": {"on": "O", "ωB97M-V_charge_e": 0.447, "B3LYP-D4_bond_length_Å": 0.973}, "ωB97M-V_levels_eV": {"highest filled": -9.055, "lowest empty": 0.634}, "ωB97M-V_dipole_D": 9.55, "ωB97M-V_SMD_solvation_energy_kJ_per_mol": -105.2, "CCSD_T1_diagnostic": 0.0165, "B3LYP-D4_zero_point_energy_kJ_per_mol": 191.8, "symmetry_number": 1, "searched": {"relaxations by the learned potential": 176, "constitutions ranked by DFT": 17, "forms that DFT began to relax": 9}, "other_forms": [{"form": "[Cu(C₂H₂N₃)(H₂O)]", "spin": "singlet", "shape": "linear", "donors": {"ring N (like atom 1) of C₂H₂N₃": 1, "H₂O": 1}, "free_energy_above_it_with_no_outer_waters_kJ_per_mol": {"ωB97M-V": 1.2, "PBE0-D3(BJ)": 1.0, "r²SCAN-D4": 1.4, "LC-ωPBE-D3(BJ)": 1.3}}, {"form": "[Cu(C₂H₃N₃)(OH)]", "spin": "singlet", "shape": "linear", "donors": {"ring N (like atom 1) of C₂H₃N₃": 1, "OH": 1}, "the_ligands'_movable_protons_are_on": {"ring N (like atom 1)": 1}, "free_energy_above_it_with_no_outer_waters_kJ_per_mol": {"ωB97M-V": 9.0, "PBE0-D3(BJ)": 4.6, "r²SCAN-D4": -3.0, "LC-ωPBE-D3(BJ)": 0.8}}], "B3LYP-D4_harmonic_wavenumbers_cm⁻¹": "71 82 86 176 209 284 448 469 648 651 728 817 897 971 984 1094 1118 1240 1248 1281 1460 1471 1589 3246 3262 3735 3800", "B3LYP-D4_atoms_Å": "Cu 0.000 0.000 0.000; C 1.706 1.855 3.046; C 0.488 2.542 2.988; N -0.228 2.022 1.977; N 0.529 1.058 1.446; N 1.704 0.932 2.070; H 2.552 1.976 3.720; H 0.107 3.355 3.603; O -0.592 -1.066 -1.485; H -0.031 -1.033 -2.279; H -0.729 -2.011 -1.296", "forms_compared_with_outer_waters": {"about": "Each is from its own search, and as DFT left it. Their free energies are by ωB97M-V and the learned potential's vibrations, and are unsure by about 10 kJ/mol. ", "forms": [{"form": "[Cu(C₂H₂N₃)(H₂O)₂]", "spin": "singlet", "shape": "trigonal planar", "donors": {"ring N (like atom 2) of C₂H₂N₃": 1, "H₂O": 2}, "free_energy_kJ_per_mol": 0}, {"form": "[Cu(C₂H₂N₃)(H₂O)]", "spin": "singlet", "shape": "linear", "donors": {"ring N (like atom 2) of C₂H₂N₃": 1, "H₂O": 1}, "free_energy_kJ_per_mol": 3}, {"form": "[Cu(C₂H₂N₃)(H₂O)]", "spin": "singlet", "shape": "linear", "donors": {"ring N (like atom 1) of C₂H₂N₃": 1, "H₂O": 1}, "free_energy_kJ_per_mol": 6}]}, "its_clusters_with_outer_waters": [{"its_form_in_this_cluster": {"form": "[Cu(C₂H₂N₃)(H₂O)₂]", "spin": "singlet", "shape": "trigonal planar", "donors": {"ring N (like atom 2) of C₂H₂N₃": 1, "H₂O": 2}}, "hydrogen_bonds_given_to_the_outer_waters": 4, "hydrogen_bonds_taken_from_them": 6, "ωB97M-V_charge_on_them_e": -0.03, "B3LYP-D4_bonds_to_the_centre_Å": {"ring N (like atom 2) of C₂H₂N₃": [1.923], "H₂O": [2.007, 2.245]}, "ωB97M-V_chemical_potential_less_that_with_no_outer_waters_kJ_per_mol": -18.8}], "the_first_cluster's_B3LYP-D4_atoms_Å": "Cu 0.000 0.000 0.000; C 0.995 2.769 2.749; C -0.381 2.971 2.680; N -0.866 2.118 1.755; N 0.169 1.428 1.276; N 1.303 1.801 1.863; H 1.754 3.248 3.365; H -1.027 3.656 3.226; O -1.148 -1.425 -0.824; H -1.075 -1.532 -1.815; H -2.096 -1.212 -0.616; O 1.965 -0.529 -0.948; H 2.162 -1.397 -0.522; H 2.612 0.104 -0.549; O -0.811 -1.669 -3.460; H -1.602 -1.446 -3.974; H -0.208 -0.882 -3.547; O 2.016 -0.969 2.809; H 1.951 -0.063 2.452; H 2.228 -1.540 2.039; O 2.289 -2.743 0.629; H 2.936 -3.458 0.539; H 1.398 -3.172 0.651; O -2.573 -0.107 2.529; H -1.848 -0.762 2.718; H -2.101 0.721 2.292; O -4.128 0.317 4.772; H -3.587 0.154 3.962; H -5.015 0.003 4.541; O -0.612 -1.925 3.039; H 0.290 -1.528 3.030; H -0.592 -2.561 2.291; O -0.781 2.420 -2.377; H -1.471 2.254 -1.685; H -0.246 3.145 -2.021; O -0.328 -3.497 0.729; H -0.699 -2.850 0.078; H -0.706 -4.361 0.507; O -2.701 2.098 -0.426; H -2.161 2.157 0.398; H -3.095 1.202 -0.385; O -3.532 -0.579 0.047; H -4.386 -1.036 0.012; H -3.291 -0.491 1.007; O 3.542 1.305 0.310; H 4.244 0.891 0.834; H 2.814 1.505 0.960; O 0.887 0.426 -3.336; H 1.359 0.066 -2.553; H 0.307 1.134 -2.969"}], "run_times": ["a search by a learned potential (OrbMol-v2, with a cheap continuum), with single points by B3LYP-D4 in C-PCM water in PySCF, 3 runs (3 to 16 atoms): 18 to 95 s each on 8 vCPUs (AMD EPYC).", "relaxation of the likeliest forms by B3LYP-D4 in C-PCM water, in PySCF, 3 runs (3 to 13 atoms): 17 to 305 s each on 4 vCPUs (AMD EPYC).", "a search by a learned potential (OrbMol-v2, with a cheap continuum), with single points and forces by B3LYP-D4 in C-PCM water in PySCF, 2 runs (13 to 17 atoms): 83 to 390 s each on 8 vCPUs (AMD EPYC).", "vibrations by B3LYP-D4 in C-PCM water, in PySCF, 8 runs (3 to 13 atoms): 5 to 259 s each on 4 vCPUs (AMD EPYC, Intel Xeon).", "def2-TZVPD single points in PySCF, in four functionals in SMD water, and in ωB97M-V also in C-PCM and a vacuum, 9 runs (3 to 13 atoms): 11 to 311 s each on 4 vCPUs (AMD EPYC).", "a search of outer waters by a learned potential (OrbMol-v2, with a cheap continuum), 10 runs (43 to 50 atoms): 465 to 1,208 s each on 32 vCPUs (AMD EPYC, Intel Xeon).", "relaxation with outer waters by B3LYP-D4 in C-PCM water, in PySCF, 10 runs (43 to 50 atoms): 380 to 1,049 s each on 16 vCPUs (AMD EPYC, Intel Xeon).", "def2-TZVPD single points in PySCF, in three functionals in SMD water, 10 runs (43 to 50 atoms): 519 to 1,424 s each on 16 vCPUs (AMD EPYC, Intel Xeon).", "vibrations with outer waters by B3LYP-D4 in C-PCM water, in PySCF, 9 runs (43 to 50 atoms): 1,102 to 1,789 s each on 32 vCPUs (AMD EPYC).", "relaxation of the likeliest forms by B3LYP-D4 in C-PCM water, in PySCF (17 atoms): 557 s on 8 vCPUs (AMD EPYC).", "a search for forms with more bound waters by a learned potential (OrbMol-v2, with a cheap continuum), with single points by B3LYP-D4 in C-PCM water in PySCF (17 atoms): 68 s on 8 vCPUs (AMD EPYC).", "ωB97M-V/def2-QZVPPD single point in SMD water, in PySCF, 4 runs (3 to 13 atoms): 8 to 141 s each on 4 vCPUs (AMD EPYC)."]}